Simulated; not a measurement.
{"formula": "CaCo3V4O12", "space_group": "P1", "property": "magnetic ordering temperature, exchange couplings and magnons", "method": {"name": "r²SCAN+U (U = 2.3 eV on Co and 1 eV on V) fit to collinear orders' energies, with a classical Monte Carlo", "program": "The DFT code and UppASD 6.0.2", "known_error": "On oxides and fluorides with a U it was mostly too low, and came within a quarter of the measured ordering temperature for 7 of 9 in our first test but only 1 of 11 in a second, where it gave 0.1 to 2 times the measured one, and it was far too high for a ferromagnetic iodide."}, "notes": ["These values belong to the calculated collinear order, which may well not be the real one, and another order would have others.", "The couplings are from the energies of collinear orders, with the relaxed crystal held. 67 runs were made, in cells of up to 80 atoms. The k-meshes have 24 to 48 points.", "The model leaves out anisotropy, which can hold a collinear order against a small gain.", "The Curie–Weiss temperature is much rougher than an ordering temperature, and can have the wrong sign where couplings compete.", "A coupling's neighbours are the number of such pairs that an atom of its first site has, on average.", "With a U the couplings and magnons may still be too strong. Classical spins order too low, which can hide that in the temperature.", "An element's sites are numbered as they come in the structure.", "The remaining notes are on the crystal's structure and ground state.", "In our tests on oxides, the gap in r²SCAN with a U missed measured ones by 0.5 eV on average, and was about as often too wide as too narrow.", "r²SCAN+U can choose the wrong magnetic order, or give one to a crystal that really has none.", "With a U, an order of the d orbitals can distort a crystal far more than it really does."], "caution": "Some of these results are doubtful; see the notes after them.", "structure": {"cell": {"a": 6.353, "b": 6.369, "c": 6.372, "alpha": 109.49, "beta": 109.49, "gamma": 109.25}, "sites": [["Ca", "1a", 0, 0, 0], ["Co", "1a", 0.4522, 0.5022, 0.9561], ["Co", "1a", 0.4961, 0.9592, 0.4531], ["Co", "1a", 0.9979, 0.4905, 0.4939], ["V", "1a", 0.4949, 0.0033, 0.9861], ["V", "1a", 0.5013, 0.4999, 0.491], ["V", "1a", 0.9801, 0.4861, 0.9834], ["V", "1a", 0.9968, 0.9899, 0.4912], ["O", "1a", 0.1049, 0.8163, 0.3046], ["O", "1a", 0.1885, 0.6851, 0.8757], ["O", "1a", 0.2047, 0.3054, 0.4995], ["O", "1a", 0.295, 0.4993, 0.1893], ["O", "1a", 0.297, 0.1155, 0.8239], ["O", "1a", 0.4763, 0.1795, 0.2919], ["O", "1a", 0.5165, 0.8148, 0.6978], ["O", "1a", 0.6909, 0.8859, 0.1879], ["O", "1a", 0.7114, 0.5189, 0.8253], ["O", "1a", 0.8069, 0.6908, 0.5175], ["O", "1a", 0.8219, 0.2909, 0.1147], ["O", "1a", 0.8874, 0.1764, 0.6919]], "relaxed_in": "r²SCAN+U (U = 2.3 eV on Co and 1 eV on V)", "starting_structure": "a measured one from the Crystallography Open Database"}, "values": {"neel_temperature_K": null, "mean_field_temperature_K": null, "curie_weiss_temperature_K": 11, "model_keeps_the_order": false, "magnon_bandwidth_meV": null, "mean_spins_with_what_they_induce_μB": {"Co1": 3.0, "Co2": 3.0, "Co3": 3.0, "V3": 1.0, "V4": 1.0, "V1": 1.0, "V2": 1.0}, "chief_couplings": [{"pair": "Co2–V2", "distance_Å": 3.02, "neighbours": 1, "spins": "parallel", "J_meV": 2.9}, {"pair": "Co2–V2", "distance_Å": 3.36, "neighbours": 1, "spins": "opposed", "J_meV": -10.0}, {"pair": "Co1–V3", "distance_Å": 3.03, "neighbours": 1, "spins": "opposed", "J_meV": 3.3}, {"pair": "Co1–V3", "distance_Å": 3.34, "neighbours": 1, "spins": "parallel", "J_meV": 6.0}, {"pair": "Co2–V4", "distance_Å": 3.04, "neighbours": 1, "spins": "parallel", "J_meV": 2.6}, {"pair": "Co2–V4", "distance_Å": 3.32, "neighbours": 1, "spins": "opposed", "J_meV": 6.4}, {"pair": "Co1–V4", "distance_Å": 3.07, "neighbours": 1, "spins": "opposed", "J_meV": 3.2}, {"pair": "Co1–V4", "distance_Å": 3.35, "neighbours": 1, "spins": "opposed", "J_meV": -10.8}, {"pair": "Co2–V1", "distance_Å": 3.08, "neighbours": 1, "spins": "parallel", "J_meV": 2.9}, {"pair": "Co2–V1", "distance_Å": 3.32, "neighbours": 1, "spins": "parallel", "J_meV": 2.6}, {"pair": "Co3–V3", "distance_Å": 3.17, "neighbours": 1, "spins": "opposed", "J_meV": -6.4}, {"pair": "Co3–V3", "distance_Å": 3.21, "neighbours": 1, "spins": "opposed", "J_meV": -9.9}, {"pair": "Co3–V2", "distance_Å": 3.17, "neighbours": 1, "spins": "parallel", "J_meV": 8.6}, {"pair": "Co3–V2", "distance_Å": 3.18, "neighbours": 1, "spins": "opposed", "J_meV": 6.3}, {"pair": "Co3–V1", "distance_Å": 3.19, "neighbours": 1, "spins": "opposed", "J_meV": -13.2}, {"pair": "Co3–V1", "distance_Å": 3.19, "neighbours": 1, "spins": "opposed", "J_meV": -3.3}, {"pair": "Co1–V1", "distance_Å": 3.34, "neighbours": 1, "spins": "parallel", "J_meV": 3.7}, {"pair": "V3–V1", "distance_Å": 3.57, "neighbours": 1, "spins": "parallel", "J_meV": 3.0}, {"pair": "V3–V1", "distance_Å": 3.79, "neighbours": 1, "spins": "parallel", "J_meV": -5.1}, {"pair": "V4–V1", "distance_Å": 3.6, "neighbours": 1, "spins": "opposed", "J_meV": 5.2}, {"pair": "V3–V2", "distance_Å": 3.62, "neighbours": 1, "spins": "opposed", "J_meV": 4.1}, {"pair": "V3–V2", "distance_Å": 3.73, "neighbours": 1, "spins": "parallel", "J_meV": 7.6}, {"pair": "V4–V2", "distance_Å": 3.63, "neighbours": 1, "spins": "parallel", "J_meV": 5.3}, {"pair": "V4–V2", "distance_Å": 3.74, "neighbours": 1, "spins": "parallel", "J_meV": 9.0}, {"pair": "V3–V4", "distance_Å": 3.66, "neighbours": 1, "spins": "opposed", "J_meV": 5.3}, {"pair": "V3–V4", "distance_Å": 3.7, "neighbours": 1, "spins": "parallel", "J_meV": 7.6}, {"pair": "V1–V2", "distance_Å": 3.66, "neighbours": 1, "spins": "opposed", "J_meV": 5.6}, {"pair": "V1–V2", "distance_Å": 3.7, "neighbours": 1, "spins": "parallel", "J_meV": 9.8}]}, "ground_state": {"method": "r²SCAN+U", "program": "dft", "energy_above_hull_meV_per_atom": 57, "magnetic_order": "antiferromagnetic", "kind_of_order_is_decided_in_this_method": false}, "notes_on_the_results": {"notes": ["They are fitted to E = −Σ J e·e over pairs of unit vectors, so a positive J favours parallel spins. There are 38 couplings, out to 3.8 Å, which take in those of longer bonds. Of the couplings, 10 are too small to tell from none, and taken as none. The fit has no separate term for 2 bonds within that reach. The fit misses the energies by 1.2 meV per spin, where those energies span 28 meV per spin. So large a misfit could hide weak couplings that matter, so the results are rough.", "All of one atom's couplings add up to: Co1 +14.0, Co2 +14.5, Co3 +35.2, V3 +22.8, V4 +15.1, V1 +22.9, V2 +37.2 meV. In such a sum each counts as positive where it favours this order. In the model, parallel spins lie 4.1 meV per spin above this order, with the structure held.", "Cooled in UppASD, the model ends in a spiral or canted state, 3.2 meV per spin below this order. That gain is 22.0% of the cooled state's energy. In that state the Co3–V1 pairs at 3.19 Å that are opposed in this order have a mean cosine of −0.12, and the Co2–V4 pairs at 3.32 Å that are opposed in this order have a mean cosine of +0.85.", "In a classical Monte Carlo (UppASD) the cooled state orders at 48 K, against 123 K in mean field. Since that state isn't the collinear order that was calculated, neither of its temperatures is given as a value.", "With the same couplings, quantum spins that all had one S would have mean-field and Curie–Weiss temperatures (S + 1)/S times as large as these classical ones. But the model's moments differ in size, and if the real spins do too, no such factor holds.", "The remaining notes are on the crystal's structure and ground state.", "The crystal's relaxation began in space group Im-3 with 20 atoms in the primitive cell, and didn't keep that symmetry.", "The magnetic order is undecided, since the lowest states are too close to rank with confidence.", "The pattern of the opposed spins is in doubt, since the order that was lowest in rougher runs seems to lack a change of structure by which the ground state gained. The gap depends on the order: in r²SCAN+U and on the same k-points, another state, with a net moment of 7.0 μB per formula unit, has a gap that is 0.25 eV narrower."]}, "run_times": {"this_property": ["r²SCAN+U single point, 67 runs (spin-polarised): from 66 s (40 atoms, 48 k-points) to 10 min (80 atoms, 36 k-points) on 16 vCPUs (AMD EPYC), summing to 3.5 h.", "UppASD, classical Heisenberg Monte Carlo temperature scan with the model's ground state (14 spins and 56 couplings per cell, supercells of some thousands of spins): 33 s on 16 vCPUs (AMD EPYC).", "Together these used 56 vCPU-hours."]}}